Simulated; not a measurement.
{"formula": "SbO(PO4)", "space_group": "C2/c", "property": "lattice thermal conductivity", "of": {"temperature_K": 600}, "method": {"name": "the phonons' Boltzmann equation with three-phonon, four-phonon and isotope scattering, and wave-like tunnelling between branches, on forces from r²SCAN", "program": "The DFT code, phono3py 4.13 and FourPhonon 1.3, with our own scripts for the force constants", "known_error": "In our test of r²SCAN near 300 K on 7 crystals with such strongly damped phonons, it was typically a factor of 1.4 from the measured value, and mostly too low."}, "notes": ["The conductivity is a mean over directions, for the perfect lattice as it is at 0 K, whether or not that survives to this temperature.", "The force constants were fitted to the forces in 100 randomly displaced supercells, with Born charges found by perturbation theory with r²SCAN.", "The strongest bonds set the cubic forces' share, which says little of a loosely held atom.", "The carriers' medians are weighted by the heat that each mode carries, and that of the free path needn't be the product of the other two. These medians follow whichever modes still carry the heat, so more scattering can raise them.", "Branches are counted from the lowest at each wavevector.", "The phonons' mesh has 490 wavevectors, and a listed mode's share of the heat is that of all its equivalent wavevectors together. The modes nearest Γ also stand for the longer waves that the mesh misses, so their shares, and those of the lowest frequencies, depend on the mesh. The four-phonon rates are sampled at random, so the lifetime and share of a mode that is scattered mostly that way can be far off.", "Tunnelling between branches is in the conductivity, and is left out of the shares of the heat and of the medians.", "The grains' walls are taken to scatter every phonon. The values by axis within one grain have the bulk crystal's tunnelling.", "An element's sites are numbered in the order in which the structure lists them.", "Wavevectors q are in the reciprocal axes of the conventional cell.", "The values leave out spin–orbit coupling.", "The remaining notes are on the crystal's structure and ground state.", "The gap in r²SCAN is typically 20 to 30% too narrow, by our tests."], "caution": "Some of these results are doubtful; see the notes after them.", "structure": {"cell": {"a": 6.794, "b": 8.089, "c": 7.06, "beta": 115.98}, "sites": [["Sb", "4a", 0, 0, 0], ["P", "4e", 0, 0.3323, 0.25], ["O", "4e", 0, 0.9097, 0.25], ["O", "8f", 0.0903, 0.2234, 0.1271], ["O", "8f", 0.1837, 0.4425, 0.4033]], "relaxed_in": "r²SCAN", "starting_structure": "a measured one from the Crystallography Open Database"}, "values": {"conductivity_W_per_m_K": 3.0, "conductivity_by_axis_W_per_m_K": {"a": 2.7, "b": 2.4, "c": 3.6}, "principal_conductivities_W_per_m_K": [2.4, 2.7, 3.9], "isotopically_pure_conductivity_W_per_m_K": 3.0, "conductivity_in_100_nm_grains_W_per_m_K": 2.6, "conductivity_by_axis_within_one_100_nm_grain_W_per_m_K": {"a": 2.4, "b": 2.1, "c": 3.2}, "frequency_below_which_heat_is_carried_in_100_nm_grains_cm-1": {"50%": 91, "90%": 341}, "percent_of_heat_by_the_lowest_three_branches_in_100_nm_grains": 62, "lattice_thermal_diffusivity_mm2_per_s": 1.0, "isochoric_heat_capacity_MJ_per_m3_K": 2.87, "heat_carriers": {"median_free_path_nm": 9.8, "median_speed_km_per_s": 3.3, "median_lifetime_ps": 2.4, "percent_of_heat_capacity_that_carries_half_the_heat": 1.3}, "frequency_below_which_heat_is_carried_cm-1": {"50%": 81, "90%": 309}, "percent_of_heat_by_frequency_cm-1": {"0 to 50": 21, "50 to 100": 40, "100 to 150": 16, "150 to 200": 6, "200 to 250": 3, "250 to 300": 3, "300 to 350": 2, "350 to 400": 2, "400 to 450": 1, "450 to 500": 1, "over 500": 5}, "percent_of_heat_by_branch": {"1": 23, "2": 31, "3": 12, "4": 8, "5": 3, "6": 3, "7 to 42": 19}, "modes_that_carry_the_most_heat": [{"branch": 2, "at": "q = (0, 0, 1/7)", "equivalent_wavevectors": 2, "frequency_cm-1": 35, "speed_km_per_s": 5.4, "lifetime_ps": 19, "percent_of_heat": 3.7}, {"branch": 3, "at": "q = (1/7, 0, −1/7)", "equivalent_wavevectors": 2, "frequency_cm-1": 54, "speed_km_per_s": 7.2, "lifetime_ps": 5.4, "percent_of_heat": 1.9}, {"branch": 2, "at": "q = (1/7, 0, −1/7)", "equivalent_wavevectors": 2, "frequency_cm-1": 29, "speed_km_per_s": 5.0, "lifetime_ps": 11, "percent_of_heat": 1.8}, {"branch": 1, "at": "q = (0, 0, 1/7)", "equivalent_wavevectors": 2, "frequency_cm-1": 21, "speed_km_per_s": 3.2, "lifetime_ps": 26, "percent_of_heat": 1.8}, {"branch": 1, "at": "q = (0, 1/5, 0)", "equivalent_wavevectors": 2, "frequency_cm-1": 22, "speed_km_per_s": 2.7, "lifetime_ps": 27, "percent_of_heat": 1.5}, {"branch": 2, "at": "q = (1/7, 0, 1/7)", "equivalent_wavevectors": 2, "frequency_cm-1": 58, "speed_km_per_s": 5.2, "lifetime_ps": 10, "percent_of_heat": 1.5}, {"branch": 2, "at": "q = (2/7, 1/5, −1/7)", "equivalent_wavevectors": 4, "frequency_cm-1": 69, "speed_km_per_s": 6.0, "lifetime_ps": 4.2, "percent_of_heat": 1.5}, {"branch": 3, "at": "q = (0, 1/5, 1/7)", "equivalent_wavevectors": 4, "frequency_cm-1": 65, "speed_km_per_s": 5.6, "lifetime_ps": 3.0, "percent_of_heat": 1.2}], "heat_capacity_weighted_anharmonic_linewidth_percent_of_frequency": 4.0, "cubic_forces_at_classical_thermal_displacements_percent_of_harmonic": 18, "four_phonon_percent_of_heat_carrying_phonons_scattering": 36, "tunnelling_percent_of_conductivity": 15}, "ground_state": {"method": "r²SCAN", "program": "dft", "energy_above_hull_meV_per_atom": 0, "magnetic_order": "none"}, "notes_on_the_results": {"notes": ["The direction of the lowest principal value lies along b.", "The conductivity would be 72% higher without four-phonon scattering, and 1% lower in the relaxation-time approximation.", "Our own correction for the longest sound waves, which phono3py's mesh samples poorly, gives 9% of the conductivity.", "Tunnelling isn't calculated again for the mean values without four-phonon scattering, with one isotope of each element and in grains, but is held at 0.45 W/(m K).", "By the fitted force constants, the lowest optical mode at Γ is 55 cm⁻¹, with 91% of its kinetic energy on O (62% on O3 and 24% on O2); and the lowest mode of the waves that double the cell, at q = (1/2, 1/2, 1/2), is 62 cm⁻¹, with 75% of its kinetic energy on O (47% on O3 and 26% on O2) and 21% on Sb.", "At 600 K its phonons are strongly damped. Heat then also shifts their frequencies, which is left out, and can change the value by a third or more.", "A separate calculation of its harmonic spectrum, by frozen waves, found no imaginary mode at its own wavevectors.", "The remaining notes are on the crystal's structure and ground state.", "Learned potentials relaxed some other structures of this formula and put them higher, and DFT didn't calculate them, so one may still be lower."]}, "run_times": {"this_property": ["Drawing of randomly displaced supercells: 2 s on 4 vCPUs (AMD EPYC).", "r²SCAN single point, 56 runs: from 7 s (56 atoms, 2×2×2 k-mesh) to 19 s (70 atoms, 12 k-points) on 16 vCPUs (AMD EPYC), summing to 9.4 min.", "r²SCAN single point, 48 runs: from 9 s (42 atoms, 4 k-points) to 67 s (70 atoms, 4 k-points) on 4 vCPUs, summing to 18 min.", "r²SCAN DFPT permittivity and Born charges with their ground state (14 atoms, 63 k-points, further k-points of its own for the field's response): 9 s on 16 vCPUs (AMD EPYC).", "phono3py and FourPhonon, phonon Boltzmann transport with three-phonon scattering and randomly sampled four-phonon processes, after a fit of force constants to given forces (14 atoms, 490 three-phonon q-points): 4.8 min on 16 vCPUs (AMD EPYC).", "Together these used 5.0 vCPU-hours."]}}